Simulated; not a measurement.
{"formula": "Y10Sn4C3", "space_group": "I4/mmm", "property": "Bader charges", "method": {"name": "r²SCAN, with Bader's analysis of the density", "program": "our DFT code", "known_error": "In our tests on over 100 crystals, our DFT code's and VASP's mean charges of an element differed by 0.01 e in the median, and by about 0.3 e at most, in perchlorates, where our DFT code's match a calculation with all the electrons."}, "notes": ["Sites are numbered by element in the order of the structure's list, and are given only where an element's atoms differ by 0.05 e or more.", "A Bader charge is not an oxidation state: in a salt it's usually smaller, and in an alloy it also counts how the atoms share the space.", "Our own script averages the atoms' charges, and gives any maximum of the density on a bond between two like atoms of a non-metal or metalloid to those atoms.", "Electrons between the atoms, as in an electride, count as an atom's unless the density has a maximum there.", "The values leave out spin–orbit coupling."], "structure": {"cell": {"a": 4.858, "c": 35.298}, "sites": [["Y", "4c", 0, 0.5, 0], ["Y", "4e", 0, 0, 0.0694], ["Y", "4e", 0, 0, 0.2102], ["Y", "8g", 0, 0.5, 0.1385], ["Sn", "4e", 0, 0, 0.2999], ["Sn", "4e", 0, 0, 0.4313], ["C", "2a", 0, 0, 0], ["C", "4e", 0, 0, 0.1398]], "relaxed_in": "r²SCAN", "starting_structure": "a calculated one from the Alexandria database"}, "values": {"mean_charges_e": {"Y": 1.61, "Sn": -2.25, "C": -2.36}, "charges_of_unlike_sites_e": {"Y1": 1.57, "Y2": 1.56, "Y3": 1.69, "Y4": 1.61, "Sn1": -2.2, "Sn2": -2.29}, "mean_basin_volumes_Å3": {"Y": 17.1, "Sn": 47.1, "C": 18.9}}, "ground_state": {"method": "r²SCAN", "program": "our DFT code", "energy_above_hull_meV_per_atom": 0, "magnetic_order": "none"}, "run_times": {"this_property": ["Our DFT code, r²SCAN single point with Bader charges (17 atoms, 200 k-points): 36 s on 4 vCPUs (AMD EPYC)."]}}